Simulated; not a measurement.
{"formula": "NH4Be2(BO3)F2", "space_group": "R3", "property": "Pockels effect", "method": {"name": "r²SCAN perturbation theory for χ⁽²⁾, the Raman tensors and the Born charges, and r²SCAN+rVV10 finite displacements for the vibrations at Γ, in a clamped cell at 0 K and at low optical frequency", "program": "The DFT code, with our own scripts for combining those by Veithen, Gonze and Ghosez's formula", "known_error": "In our tests on ten bulk crystals with gaps over 1.5 eV in r²SCAN, a main entry was typically 16% from the measured one and 0.6 to 1.3 times it, but three or four times off against films of AlN and GaN, and other entries were rougher."}, "notes": ["r is in Voigt's notation, with x along a and z along c. Symmetry gives the entries that aren't listed, and all change sign in the inverted crystal.", "Each largest value is over all polarisations of the light and directions of the field. The field's sense, which isn't given, is the one that makes r positive, and its parts' signs follow that.", "A field E changes the refractive index n by −n³rE/2.", "The groups that contain hydrogen are held in one orientation here. In a real crystal such groups often turn or are disordered, which can average their share of the effect away.", "The remaining notes are on the crystal's structure and ground state.", "The gap in r²SCAN+rVV10 is typically 20 to 30% too narrow, by our tests."], "values": {"largest_r_pm_per_V": 1.15, "largest_n3r_pm_per_V": 3.94, "largest_n3r_over_the_permittivity_along_the_field_pm_per_V": 0.72, "of_the_largest_r": {"light_polarised": "at θ = 70° from z and φ = −37° from x", "field": "at θ = 89° from z and φ = 122° from x", "electrons_part_pm_per_V": 0.29, "ions_part_pm_per_V": 0.86, "clamped_permittivity_along_the_field": 5.44, "vibrations_that_give_most": [{"frequency_cm-1": 235, "part_pm_per_V": 0.57, "kinetic_energy": "55% on H, 26% on F and 18% on N"}, {"frequency_cm-1": 94, "part_pm_per_V": 0.21, "kinetic_energy": "44% on O, 33% on F and 12% on N"}]}, "r_pm_per_V": {"r33": -0.85, "r22": -0.73, "r11": 0.66, "r51": -0.41, "r13": 0.15, "r41": -0.15}, "electrons_parts_pm_per_V": {"r33": 0.08, "r22": -0.09, "r11": 0.43, "r51": 0.04, "r13": 0.04, "r41": 0.0}, "ions_parts_pm_per_V": {"r33": -0.93, "r22": -0.63, "r11": 0.23, "r51": -0.45, "r13": 0.11, "r41": -0.15}, "refractive_indices_for_light_polarised": {"across c": 1.517, "along c": 1.443}}, "structure": {"cell": {"a": 4.439, "c": 18.847}, "sites": [["N", "3a", 0, 0, 0], ["H", "3a", 0, 0, 0.0538], ["H", "9b", 0.08, 0.5424, 0.6493], ["Be", "3a", 0, 0, 0.1939], ["Be", "3a", 0, 0, 0.8011], ["B", "3a", 0, 0, 0.4986], ["O", "9b", 0.025, 0.6679, 0.1653], ["F", "3a", 0, 0, 0.2762], ["F", "3a", 0, 0, 0.7213]], "relaxed_in": "r²SCAN+rVV10", "starting_structure": "a calculated one from the Open Quantum Materials Database"}, "ground_state": {"method": "r²SCAN+rVV10", "program": "dft", "energy_above_hull_meV_per_atom": 0, "magnetic_order": "none"}, "notes_on_the_results": {"notes": ["The electrons' response keeps r²SCAN's own gap, which is about 6.8 eV on its k-mesh, though a mesh can miss the band edges. The cell is clamped, as above its acoustic resonances, so the part that a piezoelectric strain adds is left out.", "An assumed error of 0.06 eV/Å² in the force constants could change the largest r by about 0.14 pm/V.", "The product n³r is largest for about the same light and field as r.", "The ratio of n³r to the clamped permittivity along the field is largest for about the same light and field as r."]}, "run_times": {"this_property": ["r²SCAN DFPT Raman tensors and χ⁽²⁾ with their ground state (13 atoms, 4×4×4 k-mesh, 5×5×5 k-mesh for the density and further k-points of its own for the field's response): 14 s on 16 vCPUs (AMD EPYC).", "r²SCAN+rVV10 finite-difference Γ-point phonons with their ground state (13 atoms, 81 k-points): 35 s on 16 vCPUs (AMD EPYC).", "r²SCAN DFPT permittivity and Born charges with their ground state (13 atoms, 81 k-points, further k-points of its own for the field's response): 9 s on 16 vCPUs (AMD EPYC).", "Together these used 15 vCPU-minutes."]}}